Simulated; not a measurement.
{"formula": "CuCrSbO6", "space_group": "P4_2nm", "property": "magnetic ground state among collinear orders", "method": {"name": "r²SCAN+U (U = 1 eV on Cr)", "program": "dft", "known_error": "On oxides and halides with a U in our tests, it told rightly whether a magnet has a net moment or is an antiferromagnet in 158 of 184, missed measured ordered moments by 0.3 μB on average, and gave an order to 10 of 11 that really have none. Its competing phases and elements may have used any of our builds. Put on one zero, their energies agreed within 0.13 meV per atom in nine of ten, but about one magnetic run in fifty ended in another state."}, "notes": ["The moments are spins alone, and a site's is that within a sphere whose radius is about 0.4 of its atom's shortest bond.", "A label such as O1 counts that element's sites, in the structure's order.", "The values with spin–orbit coupling rest on a further run, with no atom moved and the spins started along c. All the others leave it out.", "r²SCAN binds monovalent Cu in oxides too weakly against divalent Cu and the metal, by about 0.1 eV for each Cu atom in our test against measurement. So it makes Cu₂O unstable against CuO and Cu, though the real one is stable."], "caution": "Some of these results are doubtful; see the notes after them.", "structure": {"cell": {"a": 4.512, "c": 9.05}, "sites": [["Cu", "2a", 0, 0, 0], ["Cr", "2a", 0, 0, 0.3329], ["Sb", "2a", 0, 0, 0.6655], ["O", "4c", 0.1919, 0.1919, 0.1708], ["O", "4c", 0.1937, 0.1937, 0.495], ["O", "4c", 0.2042, 0.2042, 0.8319]], "relaxed_in": "r²SCAN+U (U = 1 eV on Cr)", "starting_structure": "a calculated one from the Alexandria database"}, "values": {"magnetic_order": "ferrimagnetic", "kind_of_order_is_decided_in_this_method": true, "net_moment_μB_per_formula_unit": 0.0, "site_moments_μB": {"Cu": 1.04, "Cr": -1.69, "O1": 0.14, "O2": 0.14, "O3": 0.2}, "with_spin_orbit": {"sizes_of_spin_moments_μB": {"Cu": 1.04, "Cr": 1.69, "O": 0.16}}, "without_it_on_the_same_k_points": {"sizes_of_spin_moments_μB": {"Cu": 1.04, "Cr": 1.69, "O": 0.16}}, "list_of_orders": [{"order": "the ground state's order (spins opposed in all of the Cr–Cu pairs at 3.00 Å, all at 3.54 Å and all at 6.04 Å)", "energy_meV_per_magnetic_atom": -88}, {"order": "spins opposed in all of the Cr–Cu pairs at 3.00 Å, half at 3.54 Å and all at 6.04 Å", "energy_meV_per_magnetic_atom": -78}, {"order": "spins opposed in all of the Cr–Cu pairs at 3.00 Å, half at 3.54 Å and none at 6.04 Å", "energy_meV_per_magnetic_atom": -77}, {"order": "spins opposed in none of the Cr–Cu pairs at 3.00 Å, all at 3.54 Å and none at 6.04 Å", "energy_meV_per_magnetic_atom": -57}, {"order": "parallel spins", "energy_meV_per_magnetic_atom": 0}]}, "ground_state": {"method": "r²SCAN+U", "program": "dft", "energy_above_hull_meV_per_atom": 55}, "notes_on_the_results": {"notes": ["By their coarse meshes of k-points, the list's energies can be several meV off.", "Spins are opposed in all of the Cr–Cu pairs at 3.01 Å and in all at 3.53 Å.", "This is the lowest state found from 21 collinear starts. The list's distances and energies, per Cu or Cr atom, are from rougher runs with fewer k-points, on the structure relaxed from parallel spins. With the two compared states relaxed and with the full k-points, this state lies 92 meV per Cu or Cr atom below parallel spins. The list leaves out further states, from −53 up. In the list, the state at 0 is a metal.", "The electrons with a U may settle in several states, and this is the lowest that a search found in this cell.", "The crystal has moments on Cu, which has no U, and in our tests on such compounds so narrow a gap in r²SCAN+U was typically a seventh of HSE06's."]}}